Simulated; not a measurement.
{"formula": "ZrRhSn", "space_group": "P-62c", "property": "pair of antisites", "of": {"defect": "Rh and Sn on each other's sites", "charge": 0}, "method": {"name": "r²SCAN supercell, relaxed in a fixed cell", "program": "dft", "known_error": "It wasn't checked against measurement; in our tests larger cells changed it by up to 0.52 eV, and may change it by more where the two atoms aren't neighbours or leave their sites."}, "notes": ["Two nearby atoms of unlike elements, from among Rh, Sn and Zr, were exchanged in a supercell of 54 atoms that repeats every 10.4 Å, and all atoms were relaxed in the fixed cell.", "An element's sites are numbered in the order in which the structure lists them.", "The values leave out spin–orbit coupling."], "structure": {"cell": {"a": 7.352, "c": 7.299}, "sites": [["Zr", "6h", 0.0162, 0.4056, 0.25], ["Rh", "2b", 0, 0, 0.25], ["Rh", "4f", "1/3", "2/3", 0.5355], ["Sn", "6g", 0.7306, 0, 0]], "relaxed_in": "r²SCAN", "starting_structure": "a calculated one from the Materials Project"}, "values": {"energy_to_exchange_two_nearby_atoms_eV": 2.09}, "ground_state": {"method": "r²SCAN", "program": "dft", "energy_above_hull_meV_per_atom": 0, "magnetic_order": "none"}, "notes_on_the_results": {"notes": ["The cheapest pair that stays exchanged is Rh2–Sn (2.73 Å), whose exchange takes 2.09 eV.", "The mean distance to the atoms that were nearest to each site goes from 2.85 to 2.99 Å with Sn on Rh2's site (6 Zr, 1 Rh and 2 Sn, which end at 2.71 to 3.24 Å) and from 2.71 to 2.78 Å with Rh on Sn's site (3 Rh and 1 Sn, which end at 2.71 to 2.87 Å). Those atoms are each site's nearest before the swap, and needn't be so afterwards.", "A learned potential (PET-OMat) gave DFT its first guesses, and found no other low minimum by pushing the atoms around this pair, leaving aside any in which it goes back. Also relaxed: Sn–Zr (3.11 Å), 0.34 eV higher; Sn–Zr (3.06 Å), 0.56 eV higher; Sn–Zr (3.22 Å), 0.62 eV higher. That comparison is only on the relaxation's coarser k-points. Rh2–Zr (2.82 Å) doesn't count, since on relaxing one of the two atoms goes back to its own site. Further pairs were relaxed only with that potential, which puts Rh1–Sn (2.69 Å), Rh1–Zr (2.92 Å) and Rh2–Zr (3.00 Å) higher, though it can misrank them."]}, "run_times": {"this_property": ["The learned potential PET-OMat, relaxations of a supercell with an antisite pair (54 atoms, 8 defect positions): 36 s on 16 vCPUs (AMD EPYC).", "r²SCAN relaxation in a fixed cell, 6 runs (54 atoms, 3×3×3 k-mesh): from 79 s (6 steps) to 2.6 min (14 steps) on 16 vCPUs, summing to 12 min.", "r²SCAN single point, 12 runs: from 96 s (18 atoms, 525 k-points) to 5.0 min (54 atoms, 175 k-points) on 16 vCPUs, summing to 34 min.", "r²SCAN single point (18 atoms, 81 k-points): 47 s on 4 vCPUs (Intel Xeon).", "Together these used 12 vCPU-hours.", "Its runs, timed or not, include those on the perfect crystal."]}}